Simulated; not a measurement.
{"formula": "TlMnTiTe3", "space_group": "P2_1/m", "property": "band gap", "method": {"name": "HSE06, without phonons or spin–orbit coupling, but for the values that name the coupling", "program": "dft", "known_error": "In our tests on 44 magnetic insulators of 3d metals, HSE06 missed the measured gap, mostly an edge of absorption, by 0.7 eV on average, and was usually too wide."}, "notes": ["Whether the gap is direct is judged in the zone of the magnetic cell, which is twice as large as the crystal's primitive cell and folds its bands.", "HSE06 can hold up moments and open a false gap in a compound that is really a metal, as many with one d electron or a mixed valence are.", "That is with the moments along c, and is only an estimate, since a magnet's band edges may be other states in the two methods.", "The remaining notes are on the crystal's structure and ground state.", "r²SCAN+rVV10 can choose the wrong magnetic order, or give one to a crystal that really has none."], "caution": "The crystal's structure or ground state is in some doubt; see the notes after the results.", "values": {"band_gap_eV": 1.12, "gap_type": "indirect, but nearly direct", "least_direct_gap_eV": 1.13, "band_gap_with_spin_orbit_eV": 1.0}, "structure": {"cell": {"a": 4.097, "b": 10.851, "c": 7.797, "beta": 103.86}, "sites": [["Tl", "2e", 0.2201, 0.25, 0.4866], ["Mn", "2e", 0.4943, 0.25, 0.0783], ["Ti", "2a", 0, 0, 0], ["Te", "2e", 0.8988, 0.25, 0.8539], ["Te", "4f", 0.3708, 0.5412, 0.7413]], "relaxed_in": "r²SCAN+rVV10", "starting_structure": "a calculated one from the Open Quantum Materials Database"}, "ground_state": {"method": "r²SCAN+rVV10", "program": "dft", "energy_above_hull_meV_per_atom": 19, "band_gap_eV": 0.44, "band_gap_with_spin_orbit_eV": 0.32, "magnetic_order": "antiferromagnetic"}, "notes_on_the_results": {"notes": ["The gap with spin–orbit coupling is HSE06's, less the 0.12 eV that the coupling takes from the gap in r²SCAN+rVV10 on this structure.", "The coupling changes the ground state's gap by at most a third, and on average narrows its direct gaps by under a third of the least one, so the bands are taken not to be inverted by it.", "The remaining notes are on the crystal's structure and ground state.", "The crystal's relaxation began in space group Cmcm with 12 atoms in the primitive cell, and didn't keep that symmetry.", "The ground state's band edges weren't searched for again with spin–orbit coupling, so its gap with that may be too wide."]}, "run_times": {"this_property": ["HSE06 single point with band energies (24 atoms, 12 k-points, bands at 8 k-points, spin-polarised): 3.4 min on 32 vCPUs (Intel Xeon)."]}}